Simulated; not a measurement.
{"formula": "Cs2ZnGe3Se8", "space_group": "P2_12_12_1", "property": "relaxed structure and ground state", "method": {"name": "vdW-DF-cx", "program": "VASP 6.6.1", "in_general": "The crystal is relaxed with density functional theory in VASP, a plane-wave PAW code, using vdW-DF-cx, a nonlocal van der Waals functional, with spin. DFT starts from a learned potential's guess (PET-MAD or PET-OMat) where that lies near the starting structure, and from the starting structure too where the guess goes far. A few collinear magnetic orders are tried wherever a moment survives, and the relaxation keeps the starting symmetry unless such an order lowers it. All this is at 0 K, for perfectly ordered crystals, without zero-point energy, spin–orbit coupling or a Hubbard U. VASP gives the energies, forces and stresses, and our own optimiser moves the atoms and the cell, with the stress corrected for the finite cutoff."}, "values": {"volume_Å3_per_atom": 29.37, "density_g_per_cm3": 4.77, "formation_energy_eV_per_atom": -0.641, "band_gap_eV": 1.2, "least_direct_gap_eV": 1.2, "magnetic_order": "none"}, "structure": {"cell": {"a": 7.547, "b": 12.317, "c": 17.696}, "sites": [["Cs", "4a", 0.2474, 0.1839, 0.347], ["Cs", "4a", 0.2472, 0.1182, 0.9485], ["Zn", "4a", 0.0093, 0.9993, 0.6521], ["Ge", "4a", 0.0068, 0.5198, 0.3477], ["Ge", "4a", 0.2377, 0.552, 0.6785], ["Ge", "4a", 0.2372, 0.5657, 0.0172], ["Se", "4a", 0.0081, 0.8904, 0.0478], ["Se", "4a", 0.0113, 0.8994, 0.2615], ["Se", "4a", 0.0198, 0.1172, 0.7653], ["Se", "4a", 0.0248, 0.1216, 0.541], ["Se", "4a", 0.2392, 0.3619, 0.6435], ["Se", "4a", 0.2435, 0.133, 0.1501], ["Se", "4a", 0.2395, 0.3715, 0.8433], ["Se", "4a", 0.24, 0.3755, 0.0514]], "relaxed_in": "vdW-DF-cx", "starting_structure": "a measured one from the Crystallography Open Database", "before_relaxation": {"space_group": "P2_12_12_1", "cell": {"a": 7.576, "b": 12.619, "c": 17.654}, "sites": [["Cs", "4a", 0.2452, 0.1851, 0.3484], ["Cs", "4a", 0.2486, 0.1255, 0.9464], ["Zn", "4a", 0.0125, 0.9973, 0.6516], ["Ge", "4a", 0.0114, 0.5195, 0.3476], ["Ge", "4a", 0.2362, 0.549, 0.679], ["Ge", "4a", 0.2377, 0.5607, 0.0168], ["Se", "4a", 0.003, 0.8973, 0.0482], ["Se", "4a", 0.0045, 0.9037, 0.2612], ["Se", "4a", 0.0162, 0.1115, 0.7648], ["Se", "4a", 0.0212, 0.1159, 0.5392], ["Se", "4a", 0.2362, 0.367, 0.6411], ["Se", "4a", 0.2372, 0.1281, 0.1502], ["Se", "4a", 0.2383, 0.3751, 0.8447], ["Se", "4a", 0.241, 0.379, 0.0536]]}}, "measured": ["Measured at an unlisted temperature: a = 7.576 Å, b = 12.619 Å and c = 17.654 Å (Morris et al., Chemistry of Materials, 2013; COD 4001807). The relaxed volume is 2.5% smaller. In the measured cell, the relaxed fractional coordinates put every atom within 0.10 Å of its measured place."], "notes_on_the_results": {"notes": ["Relaxed Cs₂ZnGe₃Se₈: space group P2_12_12_1, 56 atoms in the primitive cell, 29.37 Å³ per atom, 4.77 g/cm³", "Neighbours: Cs1 has 11 Se at 3.54 to 4.35 Å, 1 Cs at 4.13 Å and 5 Ge at 4.31 to 4.61 Å [2 more Se at 5.06 to 5.15 Å]. Cs2 has 9 Se at 3.57 to 3.83 Å. Zn has 4 Se (1 at 2.45 and 3 at 2.48 Å) [ZnSe₄ tetrahedron, angles 99 to 117°]. Ge1, Ge2 and Ge3 have 4 Se at 2.33 to 2.44 Å [GeSe₄ tetrahedron, angles 97 to 117°]. Se1, Se2 and Se8 have 2 Ge at 2.40 to 2.44 Å (83 to 100° apart) and 3 Cs at 3.66 to 4.21 Å. Se3 has 1 Ge at 2.33 Å, 1 Zn at 2.48 Å (Ge–Se–Zn 97°) and 3 Cs (1 at 3.67, 1 at 3.77 and 1 at 4.35 Å). Se4 has 1 Ge at 2.33 Å, 1 Zn at 2.48 Å (Ge–Se–Zn 98°) and 3 Cs (1 at 3.75, 1 at 3.79 and 1 at 3.90 Å). Se5 has 2 Ge at 2.41 and 2.42 Å (83° apart) and 2 Cs at 3.76 and 3.88 Å. Se6 has 1 Ge at 2.35 Å, 1 Zn at 2.48 Å (Ge–Se–Zn 102°) and 2 Cs at 3.54 and 3.57 Å. Se7 has 1 Ge at 2.34 Å, 1 Zn at 2.45 Å (Ge–Se–Zn 105°) and 1 Cs at 3.63 Å. The shortest Ge–Ge distance is 3.21 Å and Zn–Ge 3.59 Å.", "Formation energy: −0.641 eV per atom, from bcc Cs (space group Im-3m), hcp Zn (space group P6_3/mmc), Ge (space group Fd-3m) and trigonal Se (space group P3_121).", "Magnetism: no moments survive from a start with parallel spins.", "Band gap (vdW-DF-cx): 1.20 eV, direct, at Γ."]}, "run_times": {"this_calculation": ["The learned potential PET-MAD, first guess at the structure, which DFT may not use (56 atoms): 11 s on 4 vCPUs (Intel Xeon).", "VASP, vdW-DF-cx single point, 2 runs (56 atoms): 9.4 min (4 k-points, spin-polarised, light settings) and 13 min (16 k-points) on 32 vCPUs (AMD EPYC).", "The learned potential PET-OMat, finite-difference Hessian to precondition DFT's relaxation (56 atoms): 25 s on 4 vCPUs (AMD EPYC).", "VASP, vdW-DF-cx relaxation (56 atoms, 4 k-points, 7 steps): 34 min on 32 vCPUs (AMD EPYC).", "VASP, vdW-DF-cx single point with band energies (56 atoms, 8 k-points, bands at 31 k-points): 57 min on 32 vCPUs (AMD EPYC).", "Together these used 61 vCPU-hours."]}}